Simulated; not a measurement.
{"property": "core-level binding energies and their shifts (XPS)", "surface": "β-Si₃N₄(0001) with 6.0 NH₂ and 6.0 NH per nm²", "species": "What this step leaves on the surface.", "step": "Co-reactant's ligand exchange, on β-Si₃N₄(0001) with 6.0 NH₂ and 6.0 NH per nm²: first AlMe₂Cl monomer binds at N–H and loses Me as CH₄; and in this step NH₃ replaces the grafted group's Me with NH₂, releasing CH₄", "equation": "N–AlMeCl* + NH₃ → N–AlCl(NH₂)* + CH₄", "notation": "A star marks what is bound to the surface. The atoms before a grafted atom count the surface's hydrogens that its ligands have taken, and it may be bonded to more. Me is methyl.", "molecules": ["AlMe₂Cl, chlorodimethylaluminium (DMAC)", "NH₃, ammonia", "CH₄, methane"], "structure_from": "r²SCAN+rVV10 in our DFT code relaxed it, after a search with a learned potential. In that functional the step's energy is -1.13 eV, where a negative one is downhill. That doesn't show that the step occurs, and the product may have lower forms.", "series": ["Core levels after a step on several surfaces: first AlMe₂Cl monomer binds at X–H and loses Me as CH₄; and in this step NH₃ replaces the grafted group's Me with NH₂, releasing CH₄, changing the surface", "Core levels after a step on β-Si₃N₄(0001) with 6.0 NH₂ and 6.0 NH per nm²: first a precursor of Al binds at N–H and loses Me as CH₄; and in this step NH₃ replaces the grafted group's Me with NH₂, releasing CH₄, changing the rest of the precursor", "Core levels after a step on β-Si₃N₄(0001) with 6.0 NH₂ and 6.0 NH per nm²: first AlMe₂Cl monomer binds at N–H and loses Me as CH₄; and in this step HY replaces the grafted group's Me with Y, releasing CH₄, changing the molecule HY"], "slab": "The slab was cut from the bulk crystal, with five atomic planes. Its lowest layers are held at the bulk's places, and their cut bonds are capped with H. Its top was annealed with the learned potential PET-MAD-S 1.6, and r²SCAN+rVV10 then chose among several forms. Here its cell has 45 Si, 70 N, 46 H, Al and Cl in all, on 1.50 nm², which makes 0.67 of the added species per nm². The crystal's own narrow channels run straight through the slab, to its held back.", "definition": "A binding energy is the energy that takes one electron out of that atom's core shell, with the other electrons relaxed and the nuclei held, as in the main line of an X-ray photoelectron spectrum (XPS). It counts from the clean face's vacuum level, with the substrate's own lines held where they are on the clean face, as spectra are aligned in practice. A measured spectrum counts from the sample's Fermi level, and so lies several eV lower, so it's the distances between the lines here, the substrate's included, that compare with one. A shift is this line less the other, so that a positive one is a higher binding energy. Its initial-state part is the change in the depth of the shell's Kohn–Sham level without a hole, and its final-state part is the rest, which is negative where the hole is better screened. Satellites, multiplets and vibrations are left out.", "method": "Plane-wave PAW DFT in VASP 6.6.1, in r²SCAN, HSE06 and PBEsol, all on that one structure, with a cutoff of 450 eV, real-space projectors, Gaussian smearing of 0.05 eV, the Γ point, and the Coulomb kernel cut off across the vacuum. The PAW files are Si_GW, N_GW, H, Al_GW and Cl_GW. Each energy is the difference of two self-consistent total energies, with and without the hole (ΔSCF). The hole is spherical and has no spin, and the rest of the core is frozen. The runs have no spin. The electron leaves the slab. Our own classical correction turns the thin slab, with a hole in every cell, into a thick solid with one hole. It treats the hole as a charge in a layered dielectric (after Komsa and Pasquarello, Phys. Rev. Lett. 110, 095505, 2013), whose permittivity is the slab's own answer to a field in r²SCAN. With a hole the bands' fillings are held, with few or no empty bands, so VASP's warnings of too few bands and of their order are expected. The energy is minimised until a step gains under 3 meV, or for at most 16 steps (twice, if those still gain over 30), in PBEsol from the ground state's orbitals, and then in each other functional from the last one's. That aims at the state which grows out of the ground state, though where the hole pulls an empty level down, electrons can drift into it. Charges are Bader's, from critic2, and count the hole's own. They're only a rough guide to a shift, since a hole makes its atom's basin swell, and the border between two atoms of one element moves easily. So a species' gain of Bader electrons overstates what the hole draws from the slab, most of all where its atom is bonded to the surface. A bond here is a distance within about 0.4 Å of the sum of two covalent radii. For H that is 0.3 Å, so a line's fragment may be named without an H that bridges to the surface.", "scale": "The calculation gives only differences, so each functional is made to match one measured line of each element, which no shift depends on: Al 2p3/2 at 72.7 eV from the Fermi level in aluminium (as given by Preobrajenski et al., 2021), with HSE06 made to match r²SCAN on AlCl3 gas instead; Cl 2p3/2 at 207.39 eV in HCl gas (as given by Beach, 1985); N 1s at 405.52 eV in NH3 gas (as given by Jana and Herbert, 2023); Si 2p3/2 at 107.1 eV in SiH4 gas (our estimate from the 107.3 eV that Ozaki et al., 2016 give for Si 2p, which we take for the doublet's centre). ", "known_errors": "Our lab check was on OH, water and small molecules on oxides, half of them on TiO₂. r²SCAN missed 14 measured shifts between two lines of one element in one sample by 0.30 eV on average, or 11% of their mean size (HSE06 by 0.31 eV and PBEsol by 0.29 eV), and by 1.1 at most, and had the right sign in 14 of the 14 of 0.2 eV or more. It missed 4 distances between lines of unlike elements by 0.34 eV on average, or 0.16% (HSE06 by 0.26 eV and PBEsol by 0.53 eV), and by 0.5 at most. That met our own marks. It had no case like this one, with such a species on this sort of substrate, so these values' errors may be larger. The scale of Al is set in a metallic crystal, and carries over to other materials less well. On such scales r²SCAN's binding energies of gases were off from measurements by -0.1 to +0.1 eV for Sn, -1.2 to -0.3 eV for Ti, -1.1 to -0.3 eV for Cr, +0.3 to +0.4 eV for Fe and +0.2 to +0.9 eV for Co (at most 0.3%), and no other element was tested. A distance between such a line and another element's has that error too, and shifts between like compounds should be surer. On the molecules by which we chose the PAW files, r²SCAN's shifts differed on average from those of all-electron PySCF, whose whole core relaxes, by 0.15 eV for Al (6%; 6 molecules; 0.09 eV in the final-state part alone), 0.09 eV for Cl (3%; 7 molecules; 0.03 eV in the final-state part alone), 0.04 eV for N (1%; 8 molecules; 0.02 eV in the final-state part alone) and 0.18 eV for Si (7%; 6 molecules; 0.11 eV in the final-state part alone). In tests on a few insulators and semiconductors, a line moved by 0.03 eV on average and 0.16 at most with the holes twice as far apart, at the same coverage (21 holes, in PBEsol); by 0.03 eV on average and 0.10 at most with a thicker slab (9 holes, in PBEsol); by 0.01 eV on average and 0.08 at most with a finer k-mesh (15 holes, in PBEsol); by 0.03 eV on average and 0.13 at most with a cutoff of 600 eV and exact projectors (9 holes, in r²SCAN). Between our thin slabs of one compound, the distance of the substrate's own lines from each other varies by up to about 0.4 eV (0.7 in SrTiO₃). No shift of a surface species from a free molecule was checked against measurements, and such a one also has the error of the face's vacuum level. The lines are for this coverage, and include the field of the species in the other cells. In three PBEsol tests outside metals, a quarter of the coverage moved a line by 0.14 to 0.37 eV, or 14 to 27% of the species' change to the vacuum level. A line also depends on its structure: bonds 0.02 Å shorter moved one molecule's Hf 4f by 0.22 eV.", "substrate": {"about": "Its own lines are of a hole on one atom near the clean slab's middle, which is only 4 Å under its outermost atoms, moved by their initial-state shifts to the mean of that element's atoms there.", "binding_energy_eV": {"Si 2p3/2": {"r²SCAN": 104.67, "HSE06": 104.68, "PBEsol": 104.55}, "N 1s": {"r²SCAN": 400.42, "HSE06": 400.44, "PBEsol": 400.55}}, "standard_deviation_of_those_atoms'_levels_in_r²SCAN_eV": {"Si": 0.05, "N": 0.1}, "electronic_permittivity_in_the_slab's_middle_in_r²SCAN": 4.1, "change_of_the_vacuum_level_from_the_clean_face's_in_r²SCAN_eV": 0.65}, "lines": [{"line": "Al 2p3/2", "atom": "Al1", "which_is": "Al in AlClH2N, bonded to N and Cl, and to 3 N of the surface", "atoms_like_it_with_itself": 1, "bond_lengths_ang": {"N": [1.85], "Cl": [2.23], "surface N": [1.86, 2.18, 2.2]}, "height_over_the_clean_face's_outermost_heavy_atom_ang": 0.1, "binding_energy_eV": {"r²SCAN": 77.87, "HSE06": 77.8, "PBEsol": 77.66}, "shifts": [{"from": "free AlMe2Cl's Al bonded to 2 C and Cl", "eV": {"r²SCAN": -2.59, "HSE06": -2.63, "PBEsol": -2.71}, "initial-state_part_in_r²SCAN_eV": -1.16, "final-state_part_in_r²SCAN_eV": -1.43}], "in_r²SCAN": {"bader_charge_without_and_with_the_hole_e": [2.43, 2.67], "species'_gain_of_bader_electrons_with_the_hole": 0.47, "correction_for_the_hole's_images_already_included_eV": 2.12}}, {"line": "Cl 2p3/2", "atom": "Cl2", "which_is": "Cl in AlClH2N, bonded to Al", "atoms_like_it_with_itself": 1, "bond_lengths_ang": {"Al": [2.23]}, "hydrogen_bonds": ["accepted from N, 2.40 Å from the H"], "height_over_the_clean_face's_outermost_heavy_atom_ang": 2.0, "binding_energy_eV": {"r²SCAN": 202.64, "HSE06": 202.6, "PBEsol": 202.68}, "shifts": [{"from": "free AlMe2Cl's Cl bonded to Al", "eV": {"r²SCAN": -2.71, "HSE06": -2.72, "PBEsol": -2.69}, "initial-state_part_in_r²SCAN_eV": -1.54, "final-state_part_in_r²SCAN_eV": -1.17}], "in_r²SCAN": {"bader_charge_without_and_with_the_hole_e": [-0.84, -0.01], "species'_gain_of_bader_electrons_with_the_hole": 0.16, "correction_for_the_hole's_images_already_included_eV": 2.32}}, {"line": "N 1s", "atom": "N3", "which_is": "N in AlClH2N, bonded to 2 H and Al", "atoms_like_it_with_itself": 1, "bond_lengths_ang": {"H": [1.02, 1.02], "Al": [1.85]}, "hydrogen_bonds": ["accepted from N, 2.26 Å from the H", "accepted from N, 2.28 Å from the H", "accepted from N, 1.92 Å from the H"], "height_over_the_clean_face's_outermost_heavy_atom_ang": 0.8, "binding_energy_eV": {"r²SCAN": 401.82, "HSE06": 401.82, "PBEsol": 401.9}, "shifts": [{"from": "the substrate's own line", "eV": {"r²SCAN": 1.4, "HSE06": 1.38, "PBEsol": 1.35}, "initial-state_part_in_r²SCAN_eV": 0.39, "final-state_part_in_r²SCAN_eV": 1.01}, {"from": "free NH3's N bonded to 3 H", "eV": {"r²SCAN": -3.7, "HSE06": -3.7, "PBEsol": -3.62}, "initial-state_part_in_r²SCAN_eV": -1.32, "final-state_part_in_r²SCAN_eV": -2.38}], "in_r²SCAN": {"bader_charge_without_and_with_the_hole_e": [-1.51, -1.32], "species'_gain_of_bader_electrons_with_the_hole": 0.18, "correction_for_the_hole's_images_already_included_eV": 2.19}}, {"line": "N 1s", "atom": "N4", "which_is": "surface N bonded to 2 H and Si, and to Al of the species", "atoms_like_it_with_itself": 2, "bond_lengths_ang": {"H": [1.02, 1.02], "Si": [1.79], "species Al": [2.18]}, "hydrogen_bonds": ["donated to N, 2.18 Å from the H"], "height_over_the_clean_face's_outermost_heavy_atom_ang": 0.0, "binding_energy_eV": {"r²SCAN": 402.93, "HSE06": 402.93, "PBEsol": 402.9}, "shifts": [{"from": "the substrate's own line", "eV": {"r²SCAN": 2.51, "HSE06": 2.5, "PBEsol": 2.35}, "initial-state_part_in_r²SCAN_eV": 1.68, "final-state_part_in_r²SCAN_eV": 0.83}], "in_r²SCAN": {"bader_charge_without_and_with_the_hole_e": [-1.67, -1.47], "range_of_the_like_atoms'_initial-state_shifts_from_this_one_eV": [0.0, 0.2], "correction_for_the_hole's_images_already_included_eV": 2.06}}, {"line": "N 1s", "atom": "N5", "which_is": "surface N bonded to 2 Si, and to Al of the species", "atoms_like_it_with_itself": 1, "bond_lengths_ang": {"Si": [1.7, 1.71], "species Al": [1.86]}, "height_over_the_clean_face's_outermost_heavy_atom_ang": -1.4, "binding_energy_eV": {"r²SCAN": 400.04, "HSE06": 400.07, "PBEsol": 400.2}, "shifts": [{"from": "the substrate's own line", "eV": {"r²SCAN": -0.38, "HSE06": -0.36, "PBEsol": -0.35}, "initial-state_part_in_r²SCAN_eV": -0.46, "final-state_part_in_r²SCAN_eV": 0.08}], "in_r²SCAN": {"bader_charge_without_and_with_the_hole_e": [-2.32, -1.72], "correction_for_the_hole's_images_already_included_eV": 1.96}}], "agreement_of_the_functionals": {"shifts_whose_sign_they_agree_on": 6, "shifts_whose_sign_they_disagree_on": 0, "their_mean_span": "0.08 eV, or 4% of the shifts' mean size"}, "clean_face's_top_atoms'_binding_energies_in_r²SCAN_eV": ["N bonded to 2 H and Si, 0.0 Å deep: 402.16", "N bonded to H and 2 Si, 1.5 Å deep: 400.95", "N bonded to 3 Si, 1.2 Å deep: 400.59", "N bonded to 3 Si, 2.9 Å deep: 400.64"], "structure": {"about": "In Å, with z along the outward normal. The atoms with lines are numbered, and the rest of the species and the slab's nearest atoms follow.", "cell_ang": [[13.158, 0.0, 0.0], [-6.579, 11.395, 0.0], [0.0, 0.0, 21.0]], "atoms": ["Al1 0.00 0.00 0.00", "Cl2 -0.01 1.20 1.87", "N3 -0.05 -1.73 0.65", "N4 -2.18 -0.05 -0.15", "N5 0.12 0.97 -1.58", "H 0.76 -1.96 1.22", "H -0.83 -1.84 1.29", "H -2.47 0.46 0.68", "H -2.53 -1.00 -0.09", "Si 0.61 0.14 -2.98", "Si -0.51 2.56 -1.57", "Si -2.84 0.77 -1.60", "H -0.14 -3.61 0.28", "N 2.19 -0.02 -0.11", "H 1.46 -2.59 -0.81", "H -1.49 -2.53 -0.93", "H 2.61 -0.57 0.63", "H -0.48 3.21 0.65", "H 2.25 0.95 0.21", "N -2.23 2.35 -1.42", "N -0.03 3.34 -3.04", "N -0.05 -1.48 -2.91", "N 2.33 -0.06 -3.01", "N 0.17 0.93 -4.47", "N -2.46 -0.10 -3.03", "N -2.25 -2.54 -1.61", "N 0.08 -4.56 -0.02", "N -4.55 0.90 -1.60", "N -0.12 3.58 -0.23", "H 1.08 -4.66 0.04", "N 1.98 -2.86 -1.64"]}, "run_times": ["the ground state of a slab in VASP, in PBEsol and then r²SCAN and then HSE06, with its answer to a field (163 atoms): 1,356 s on 16 vCPUs (AMD EPYC).", "a core hole of a slab in VASP, in PBEsol and then r²SCAN and then HSE06, 5 runs (163 atoms): 634 to 846 s each on 16 vCPUs (AMD EPYC, Intel Xeon)."]}